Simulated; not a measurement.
{"formula": "LiAgCaBr4", "space_group": "Imma", "property": "effective masses", "method": {"name": "r²SCAN+rVV10 without spin–orbit coupling or phonons, as the bare bands' conductivity masses, averaged over each edge's carriers at 300 K", "program": "The DFT code and BoltzTraP2 26.3.1", "known_error": "In our tests against HSE06 with spin–orbit coupling, r²SCAN's mean masses were 8% off for the electrons of 12 semiconductors and 13% off for the holes of nine, which were mostly too light."}, "notes": ["A carrier's mass is the harmonic mean over directions.", "The distance to the next band is the least at one k-point, among the states within 0.1 eV of the edge.", "The remaining notes are on the crystal's structure and ground state.", "r²SCAN+rVV10 puts Cu's and Ag's filled d levels too high, so such a compound's gap is typically 1 to 2 eV too narrow, and can close."], "values": {"electron_mass_mₑ": 0.36, "electron_masses_by_direction_mₑ": {"along b": 0.3, "along c": 0.37, "along a": 0.41}, "electron_density_of_states_mass_mₑ": 0.35, "effective_density_of_conduction_states_at_300_K_per_cm3": 5.2e+18, "conduction_bottom_at": "Γ", "distance_to_the_next_conduction_band_eV": 0.91, "hole_mass_mₑ": 2.2, "hole_masses_by_direction_mₑ": {"along c": 1.5, "along b": 2.8, "along a": 2.9}, "hole_density_of_states_mass_mₑ": 2.6, "effective_density_of_valence_states_at_300_K_per_cm3": 1e+20, "valence_top_at": "Γ", "distance_to_the_next_valence_band_eV": 0.02}, "structure": {"cell": {"a": 7.974, "b": 8.517, "c": 11.414}, "sites": [["Li", "4c", 0.25, 0.25, 0.25], ["Ag", "4e", 0, 0.25, 0.6616], ["Ca", "4a", 0, 0, 0], ["Br", "8h", 0, 0.0339, 0.2491], ["Br", "8i", 0.2443, 0.25, 0.0026]], "relaxed_in": "r²SCAN+rVV10", "starting_structure": "a calculated one from the Alexandria database"}, "ground_state": {"method": "r²SCAN+rVV10", "program": "dft", "energy_above_hull_meV_per_atom": 22, "magnetic_order": "none"}, "run_times": {"this_property": ["r²SCAN+rVV10 single point with band energies, 6 runs (14 atoms, 3×3×3 k-mesh): from 6 s (bands at 30 k-points) to 16 s (bands at 81 k-points) on 16 vCPUs, summing to 64 s.", "r²SCAN+rVV10 single point with band energies (14 atoms, 3×3×3 k-mesh, bands at 1 k-point): 19 s on 4 vCPUs (Intel Xeon).", "BoltzTraP2, band interpolation and Boltzmann transport (14 atoms, 7 bands, 528 irreducible k-points): 12 s on 4 vCPUs (Intel Xeon).", "Together these used 19 vCPU-minutes."]}}